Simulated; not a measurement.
{"formula": "KTbP2O7·2H2O", "space_group": "P2_1/c", "property": "a calculation that gave no result", "of": {"calculation": "Bader's analysis"}, "method": {"name": "Bader's analysis, for the crystal as relaxed in r²SCAN", "program": "our DFT code"}, "notes": ["The remaining notes are on the crystal's structure and ground state.", "Tb is calculated as trivalent, with its 4f electrons held in the core, so their moment and levels are left out. Its PAW file is pslibrary's, regenerated with an added f projector that was set by agreement with VASP.", "Tb's filled 4f level can really lie above the anions' bands, and narrow the gap greatly.", "The gap in r²SCAN is usually too narrow, unless a real 4f level lies inside it."], "structure": {"cell": {"a": 7.731, "b": 10.483, "c": 10.142, "beta": 92.96}, "sites": [["K", "4e", 0.2481, 0.2198, 0.3493], ["Tb", "4e", 0.2487, 0.6194, 0.1692], ["H", "4e", 0.0361, 0.1904, 0.0403], ["H", "4e", 0.2106, 0.494, 0.4547], ["H", "4e", 0.0769, 0.0764, 0.1314], ["H", "4e", 0.3443, -0.1082, 0.958], ["P", "4e", 0.1056, 0.605, 0.8335], ["P", "4e", 0.4671, 0.6519, 0.8755], ["O", "4e", -0.0052, 0.5122, 0.2131], ["O", "4e", 0.085, 0.7142, 0.7358], ["O", "4e", 0.0746, 0.6458, 0.9742], ["O", "4e", 0.1226, 0.124, 0.058], ["O", "4e", 0.2758, 0.5524, 0.4001], ["O", "4e", 0.3063, 0.5569, 0.8327], ["O", "4e", 0.3704, 0.0731, 0.6357], ["O", "4e", 0.4376, 0.694, 0.0159], ["O", "4e", 0.4576, 0.7375, 0.2796]], "relaxed_in": "r²SCAN", "starting_structure": "a calculated one from the Materials Project"}, "ground_state": {"method": "r²SCAN", "program": "our DFT code", "energy_above_hull_meV_per_atom": 22, "magnetic_order_without_4f_moments": "none"}, "notes_on_the_results": {"notes": ["Our DFT code has no result, since this run didn't finish."]}, "run_times": {"this_calculation": ["Our DFT code, r²SCAN single point with Bader charges, stopped by an error, 3 runs (68 atoms, 54 k-points): 3.4 to 6.8 min each on 16 vCPUs (AMD EPYC), summing to 14 min."]}}